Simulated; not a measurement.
{"formula": "C8H12Cl2N6O4", "space_group": "C2/c", "property": "Bader charges", "method": {"name": "r²SCAN+rVV10, with Bader's analysis of the density", "program": "our DFT code", "known_error": "In our tests on over 100 crystals, our DFT code's and VASP's mean charges of an element differed by 0.01 e in the median, and by about 0.3 e at most, in perchlorates, where our DFT code's match a calculation with all the electrons."}, "notes": ["Sites are numbered by element in the order of the structure's list, and are given only where an element's atoms differ by 0.05 e or more.", "A Bader charge is not an oxidation state: in a salt it's usually smaller, and in an alloy it also counts how the atoms share the space.", "Our own script averages the atoms' charges, and gives any maximum of the density on a bond between two like atoms of a non-metal or metalloid to those atoms."], "caution": "The crystal's structure or ground state is in some doubt; see the notes after the results.", "values": {"mean_charges_e": {"C": 0.94, "H": 0.49, "O": -1.22, "N": -1.32, "Cl": -0.29}, "charges_of_unlike_sites_e": {"C1": 0.01, "C2": 0.94, "C3": 0.93, "C4": 1.85, "H1": 0.46, "H2": 0.51, "H3": 0.5, "H4": 0.47, "H5": 0.52, "H6": 0.49}, "mean_basin_volumes_Å3": {"C": 6.6, "H": 2.6, "O": 15.9, "N": 15.4, "Cl": 24.8}}, "structure": {"cell": {"a": 19.393, "b": 3.617, "c": 18.333, "beta": 115.85}, "sites": [["C", "8f", 0.0164, 0.1328, 0.0789], ["C", "8f", 0.0578, 0.1911, 0.4826], ["C", "8f", 0.0754, 0.0444, 0.5678], ["C", "8f", 0.1875, 0.3204, 0.8524], ["H", "8f", 0.0809, 0.1013, 0.7928], ["H", "8f", 0.0974, 0.3633, 0.88], ["H", "8f", 0.175, 0.1587, 0.7398], ["H", "8f", 0.2145, 0.463, 0.462], ["H", "8f", 0.2133, 0.0813, 0.5723], ["H", "8f", 0.2317, 0.2384, 0.1875], ["O", "8f", 0.1104, 0.3555, 0.4742], ["O", "8f", 0.1417, 0.0941, 0.6221], ["N", "8f", 0.1158, 0.2574, 0.84], ["N", "8f", 0.2122, 0.2202, 0.798], ["N", "8f", 0.2353, 0.4801, 0.9214], ["Cl", "8f", 0.0379, 0.298, 0.1756]], "relaxed_in": "r²SCAN+rVV10", "starting_structure": "a measured one from the Crystallography Open Database"}, "ground_state": {"method": "r²SCAN+rVV10", "program": "our DFT code", "energy_above_hull_meV_per_atom": 182, "magnetic_order": "none"}, "notes_on_the_results": {"notes": ["The remaining notes are on the crystal's structure and ground state.", "In our tests on crystals of molecules, so narrow a gap in r²SCAN+rVV10 was typically 25 to 40% narrower than HSE06's, which may itself be too narrow."]}, "run_times": {"this_property": ["Our DFT code, r²SCAN+rVV10 single point with Bader charges (64 atoms, 80 k-points): 24 s on 16 vCPUs (AMD EPYC)."]}}